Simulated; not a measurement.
{"formula": "ScPd", "space_group": "Pm-3m", "property": "Bader charges", "method": {"name": "r²SCAN, with Bader's analysis of the density", "program": "our DFT code", "known_error": "In our tests on over 100 crystals, our DFT code's and VASP's mean charges of an element differed by 0.01 e in the median, and by about 0.3 e at most, in perchlorates, where our DFT code's match a calculation with all the electrons."}, "notes": ["A Bader charge is not an oxidation state: in a salt it's usually smaller, and in an alloy it also counts how the atoms share the space.", "Our own script averages the atoms' charges, and gives any maximum of the density on a bond between two like atoms of a non-metal or metalloid to those atoms.", "Electrons between the atoms, as in an electride, count as an atom's unless the density has a maximum there."], "caution": "The crystal's structure or ground state is in some doubt; see the notes after the results.", "structure": {"cell": {"a": 3.294}, "sites": [["Sc", "1a", 0, 0, 0], ["Pd", "1b", 0.5, 0.5, 0.5]], "relaxed_in": "r²SCAN", "starting_structure": "a measured one from the Crystallography Open Database"}, "values": {"mean_charges_e": {"Sc": 1.6, "Pd": -1.6}, "mean_basin_volumes_Å3": {"Sc": 10.9, "Pd": 24.9}}, "ground_state": {"method": "r²SCAN", "program": "our DFT code", "energy_above_hull_meV_per_atom": 0, "magnetic_order": "none"}, "notes_on_the_results": {"notes": ["The remaining notes are on the crystal's structure and ground state.", "Learned potentials relaxed some other structures of this formula and put them higher, and DFT didn't calculate them, so one may still be lower."]}, "run_times": {"this_property": ["Our DFT code, r²SCAN single point with Bader charges (2 atoms, 5,488 k-points): 3 s on 4 vCPUs (AMD EPYC)."]}}